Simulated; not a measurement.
{"formula": "C16H6F4N4", "space_group": "P2_1/c", "property": "orbital make-up of the electronic states", "method": {"name": "r²SCAN+rVV10, with Löwdin's projections of the states", "program": "our DFT code", "known_error": "In our tests on 61 crystals, our DFT code and VASP agreed within 0.05 eV on a centre and 1 point on a share nine times in ten, but another choice of orbitals often changes a share by 10 to 60% of itself, and typically moves a centre by 0.1 eV, or by 0.3 for an early metal's d and 0.7 for a metal's p."}, "notes": ["Our DFT code projects the states on free atoms' orbitals, made orthogonal by Löwdin's method, and our own script averages over energy, so counts and shares are approximate.", "A shell's centre is the mean energy of the middle 80% of its filled states, over all its element's atoms, and its marks are the means around their 10% and 90% points. Its count includes its share of the bonds, so a formally empty shell has one too.", "Energies are from the valence-band top, and states are counted down to −12 eV. A shell may have gaps between its marks, so its centre is a mean and needn't be a level. Weight in a distant band can pull a mark far out, and the centre too.", "The shares of the highest filled and the lowest empty state are means over any states that are degenerate with them. Those within 0.3 eV can differ, since a flatter band nearby can outweigh that state.", "The rest of the states lies in shells that aren't named, such as most elements' outer s, or in no orbital, as between the atoms.", "The remaining notes are on the crystal's structure and ground state.", "In a crystal of molecules, the gap in r²SCAN+rVV10 was typically 35 to 45% narrower than by G₀W₀ in our tests."], "caution": "Some of these results are doubtful; see the notes after them.", "values": {"filled_shells": {"C 2p": {"electrons_per_atom": 2.6, "centre_eV": -5.03, "lower_mark_eV": -9.8, "upper_mark_eV": -0.6}, "H 1s": {"electrons_per_atom": 0.6, "centre_eV": -7.34, "lower_mark_eV": -10.5, "upper_mark_eV": -4.9}, "N 2p": {"electrons_per_atom": 3.3, "centre_eV": -5.11, "lower_mark_eV": -10.4, "upper_mark_eV": -1.3}, "F 2p": {"electrons_per_atom": 5.2, "centre_eV": -6.34, "lower_mark_eV": -9.6, "upper_mark_eV": -3.7}}, "shares_within_0.3_eV_of_the_valence_band_top_percent": {"C 2p": 87, "N 2p": 8, "F 2p": 3, "the rest": 2}, "shares_within_0.3_eV_of_the_conduction_band_bottom_percent": {"C 2p": 92, "F 2p": 3, "N 2p": 1, "the rest": 4}, "shares_of_the_highest_filled_state_percent": {"C 2p": 85, "N 2p": 8, "F 2p": 5, "the rest": 1}, "shares_of_the_lowest_empty_state_percent": {"C 2p": 92, "F 2p": 2, "N 2p": 1, "the rest": 4}}, "structure": {"cell": {"a": 13.109, "b": 6.177, "c": 7.744, "beta": 91.19}, "sites": [["C", "4e", 0.0271, 0.0105, 0.329], ["C", "4e", 0.0769, 0.508, 0.1329], ["C", "4e", 0.1013, 0.0038, 0.4578], ["C", "4e", 0.1535, 0.5164, 0.2626], ["C", "4e", 0.2222, 0.5238, 0.3698], ["C", "4e", 0.3035, 0.5314, 0.4905], ["C", "4e", 0.3387, 0.1327, 0.1044], ["C", "4e", 0.3698, 0.7039, 0.5233], ["H", "4e", 0.3075, 0.2076, 0.6228], ["H", "4e", 0.3724, 0.636, 0.9682], ["H", "4e", 0.4934, 0.733, 0.701], ["N", "4e", 0.4191, 0.0665, 0.1973], ["N", "4e", 0.4369, 0.6383, 0.6444], ["F", "4e", 0.0556, 0.0189, 0.165], ["F", "4e", 0.1989, 0.0106, 0.4134]], "relaxed_in": "r²SCAN+rVV10", "starting_structure": "a measured one from the Crystallography Open Database"}, "ground_state": {"method": "r²SCAN+rVV10", "program": "our DFT code", "energy_above_hull_meV_per_atom": 458, "magnetic_order": "none"}, "notes_on_the_results": {"notes": ["What a shell has below the lowest energy that is counted, as in the 2s bands of N, O and F, is left out, so its count can be short. That limit may run through a band here, so the marks and centres of H 1s and N 2p may depend on it.", "The remaining notes are on the crystal's structure and ground state.", "Its volume ends 6% smaller than in the measured structure from which it began. The calculation leaves out thermal and zero-point expansion."]}, "run_times": {"this_property": ["Our DFT code, r²SCAN+rVV10 single point with density of states (60 atoms, 48 k-points, 315-point k-mesh for the density of states): 2.6 min on 16 vCPUs (Intel Xeon)."]}}